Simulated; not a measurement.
{"formula": "YFeBN", "space_group": "P4/nmm", "property": "magnetic moments under pressure", "method": {"name": "r²SCAN, from cells of slightly less and more volume with the shape and atoms relaxed, at 0 K", "program": "dft", "known_error": "In our tests of r²SCAN on three strongly magnetic metals, the net moment's fall with pressure was within 12% of the measured one in two of them, but three times too small in YFe₂, and in 29 crystals whose d ln m/d ln V was 1 or more, another meta-GGA found no magnetic order in half, and typically differed by a factor of two in the rest."}, "notes": ["The remaining notes are on the crystal's structure and ground state.", "r²SCAN can give a metal moments that are too large, or that the real one lacks, and can choose the wrong order."], "structure": {"origin_choice": 2, "cell": {"a": 3.445, "c": 7.796}, "sites": [["Y", "2c", 0.25, 0.25, 0.334], ["Fe", "2a", 0.75, 0.25, 0], ["B", "2c", 0.25, 0.25, 0.8277], ["N", "2c", 0.25, 0.25, 0.6396]], "relaxed_in": "r²SCAN", "starting_structure": "a calculated one from the Alexandria database"}, "values": {"log_moment_slope_with_log_volume": 1.37, "hydrostatic_bulk_modulus_GPa": 178}, "ground_state": {"method": "r²SCAN", "program": "dft", "energy_above_hull_meV_per_atom": 41, "magnetic_order": "antiferromagnetic"}, "notes_on_the_results": {"notes": ["With 2% less and more volume (steps of 0.02 in ln V), and the shape and atoms relaxed, in the same magnetic order, the pressure changes by +3.66 and −3.45 GPa, which is a bulk modulus of 178 GPa. Each 1% of volume changes a by 0.33% and c by 0.34%.", "The integral of the spin density's size, which is 0.60 μB per atom, changes by −2.85% when squeezed and by +2.61% when stretched, so d ln m/d ln V is 1.37."]}, "run_times": {"this_property": ["r²SCAN relaxation in a fixed cell, 7 runs (16 atoms, 484 k-points, spin-polarised): from 21 s (4 steps) to 25 s (5 steps) on 16 vCPUs (AMD EPYC), summing to 2.6 min."]}}